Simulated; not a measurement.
{"formula": "SrMg16Al12", "space_group": "I-43m", "property": "relaxed structure and formation energy", "method": {"name": "r²SCAN", "program": "dft", "known_error": "On alloys and other crystals with few anions or none in our tests, it missed measured formation enthalpies by 0.05 eV per atom and volumes by 1.5% on average. Its competing phases and elements may have used any of our builds. Put on one zero, their energies agreed within 0.13 meV per atom in nine of ten, but about one magnetic run in fifty ended in another state."}, "notes": ["A learned potential took the relaxation's first steps, and DFT finished it. No distortion of lower symmetry was looked for, except any that an order of spins or orbitals brings, so the crystal may be unstable against one.", "The hull is built from a list of measured and predicted phases of these elements, in the same method. Most of those were relaxed by a learned potential and then loosely by DFT, which in a few left the potential's cell as it was.", "The states at the Fermi level are averaged over about 0.1 eV.", "A label such as Mg1 counts that element's sites, in the structure's order.", "The formation energy is relative to fcc Sr (ferromagnetic in r²SCAN, unlike the real metal; the moments lower that metal by about 8 meV per Sr atom), hcp Mg and fcc Al.", "The relaxed crystal is itself among the listed phases, one from the Materials Project."], "caution": "Some of these results are doubtful; see the notes after them.", "structure": {"cell": {"a": 10.545}, "sites": [["Sr", "2a", 0, 0, 0], ["Mg", "8c", 0.1817, 0.1817, 0.1817], ["Mg", "24g", 0.1416, 0.1416, 0.4607], ["Al", "24g", 0.092, 0.092, 0.7198]], "relaxed_in": "r²SCAN", "before_relaxation": {"source": "a calculated one from the Materials Project", "space_group": "I-43m", "cell": {"a": 10.638}, "sites": [["Sr", "2a", 0, 0, 0], ["Mg", "8c", 0.1808, 0.1808, 0.1808], ["Mg", "24g", 0.1415, 0.1415, 0.461], ["Al", "24g", 0.0912, 0.0912, 0.7201]]}}, "values": {"formation_energy_eV_per_atom": -0.039, "energy_above_hull_meV_per_atom": 19, "cohesive_energy_eV_per_atom": 2.53, "band_gap_eV": 0.0, "states_at_fermi_level_per_eV_per_atom": 0.34, "unenhanced_sommerfeld_coefficient_mJ_per_K2_per_mol_of_atoms": 0.8, "density_g_per_cm3": 2.27, "volume_Å3_per_atom": 20.22, "magnetic_order": "none", "dimensions_of_bonding": 3, "is_polar": false, "nearest_neighbours_Å": {"Al–Al": 2.75, "Mg–Al": 2.83, "Mg–Mg": 3.0, "Sr–Al": 3.26}, "neighbours": {"Sr": "12 Al at 3.26 Å and 4 Mg at 3.32 Å", "Mg1": "6 Mg (3 at 3.00 and 3 at 3.52 Å), 9 Al (6 at 3.21 and 3 at 3.40 Å) and 1 Sr at 3.32 Å", "Mg2": "5 Al (1 at 2.83, 2 at 2.98 and 2 at 3.16 Å) and 8 Mg at 3.00 to 3.52 Å", "Al": "3 Al (1 at 2.75 and 2 at 2.81 Å), 8 Mg at 2.83 to 3.40 Å and 1 Sr at 3.26 Å [distorted icosahedron]"}, "lowest_mixture_of_other_formulas": [{"formula": "Mg3Al2", "space_group": "P4_132", "share_of_atoms": 0.69, "formation_energy_eV_per_atom": -0.018, "structure_is_from": "OQMD"}, {"formula": "SrAl4", "space_group": "I4/mmm", "share_of_atoms": 0.172, "formation_energy_eV_per_atom": -0.26, "structure_is_from": "the Materials Project"}, {"formula": "Mg", "share_of_atoms": 0.138}], "energy_above_that_mixture_meV_per_atom": 19}, "notes_on_the_results": {"notes": ["Learned potentials relaxed some other structures of this formula and put them higher, and DFT didn't calculate them, so one may still be lower. The nearest is in space group R3m, and is estimated to lie about 10 meV per atom higher.", "No moments survive from a start with parallel spins."]}, "run_times": {"relaxation_and_ground_state": ["The learned potential PET-MAD, first guess at the structure, which DFT may not use (29 atoms): 14 s on 4 vCPUs (AMD EPYC).", "r²SCAN single point, 2 runs (29 atoms): 25 s (4×4×4 k-mesh, light settings) and 51 s (3×3×3 k-mesh, spin-polarised) on 4 vCPUs (Intel Xeon).", "r²SCAN single point, 2 runs (29 atoms): 13 s (4×4×4 k-mesh, spin-polarised, light settings) and 19 s (6×6×6 k-mesh) on 16 vCPUs (Intel Xeon).", "r²SCAN relaxation (29 atoms, 4×4×4 k-mesh, 5 steps): 16 s on 16 vCPUs (Intel Xeon).", "r²SCAN single point with band energies (29 atoms, 5×5×5 k-mesh, bands at 29 k-points): 24 s on 16 vCPUs (Intel Xeon).", "Together these used 25 vCPU-minutes."]}}